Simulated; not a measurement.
{"material": "NiB on InP(001)", "family": "metallic compounds on III–V and II–VI semiconductors", "design": {"semiconductor": "InP", "face": "(001)", "contact": "NiB"}, "name": "NiB on InP(001)", "semiconductor": "InP", "semiconductor_face": "(001)", "contact": "NiB", "contact_structure": "relaxed from COD 9008947", "contact_space_group": "Cmcm", "spin": "none, so any magnetic order is left out", "terminating_element": null, "segregated_element": null, "method": "Periodic cells of alternating semiconductor and contact, each with two interfaces and its own orientation of the contact, which takes the strain. The learned potential PET-MAD chose each cell's endings and arrangement. Our DFT code then relaxed all but the semiconductor's middle in r²SCAN (PAW, 480 eV). A barrier joins r²SCAN's Fermi level to the bulk's HSE06 band edges through the electrostatic potential in that middle, with spin–orbit coupling in the valence edge. It and the interface energy are means of the cell's two interfaces. The interface energy is against the bulk semiconductor and the strained contact, whose strain energy is the learned potential's, at the chemical potentials given, which are in the middle of any range that is left free, and against the pure element for any added atoms. That with no reservoir has each cell at the potentials that favour it least, of those that the two crystals allow. A relaxation has settled once its forces are under 0.12 eV/Å and the next step promises under 0.03 eV, or once they are under 0.35 eV/Å and two steps have gained under 0.03 eV.", "check_against_measurements": {"summary": "This method failed its comparison with measurements on such contacts. Against 47 published barriers of cleanly laid contacts on III–V crystals, nearly all pure metals and two on an antimony-covered face, it was 0.30 eV off (root mean square), and 0.19 eV too low on average. The difference between two contacts on one crystal was 0.22 eV off, which is worse than the 0.17 eV of predicting none, though the difference between two semiconductors under one metal did beat that. These compounds, the ordered alloys and interface energies are unchecked. So these values are this method's, and aren't known to be a real contact's.", "properties": {}}, "notes": ["every interface is clean and at 0 K; the search lets the outer 3 to 4 Å of each crystal mix, which for a reactive metal can take up most or all of the contact, as that may be only 11 Å thick", "the search is short and can miss the lowest arrangement, and the barriers have no image lowering or band bending", "the k-mesh is shifted to leave out the zone's centre, so states at a band's very edge aren't sampled; a negative barrier means that the Fermi level lies in the band, and its size is rough", "VASP supplied the band edges' small steps from the k-mesh to the true extrema, and the spin–orbit shift"], "caution": "Some of these results are doubtful; see the notes after them.", "electron_barrier_eV": 0.3, "hole_barrier_eV": 1.04, "hse06_band_gap_eV": 1.34, "interface_energy_J_per_m2": 0.77, "interface_energy_with_no_reservoir_J_per_m2": 1.36, "values_are": "means over the cells", "cells_without_a_result": 0, "barrier_standard_error_eV": 0.22, "barrier_standard_error_is": "from these cells' scatter", "chemical_potentials_against_the_elements_eV": {"In": -0.38, "P": -0.38, "Ni": -0.25, "B": -0.25}, "cells": [{"contact_face": "(010)", "contact_strains_percent": [1.2, -0.4], "area_angstrom2": 69.7, "formula": "B48In32Ni64P36", "electron_barrier_eV": -0.14, "hole_barrier_eV": 1.48, "interface_energy_J_per_m2": 0.69, "k_mesh": [4, 4, 1], "largest_force_eV_per_angstrom": 0.037, "relaxation_settled": true, "thickest_mixed_layer_angstrom": 0.0, "contact_atoms": 112, "contact_atoms_over_3.6_angstrom_from_the_semiconductors": 72, "structure_from_the_learned_potential": {"lattice_angstrom": [[8.349, 0.0, 0.0], [0.0, 8.349, 0.0], [1.059, 1.078, 38.255]], "species": ["B", "B", "B", "B", "B", "B", "B", "B", "B", "B", "B", "B", "B", "B", "B", "B", "Ni", "Ni", "Ni", "Ni", "Ni", "Ni", "Ni", "Ni", "Ni", "Ni", "Ni", "Ni", "Ni", "Ni", "Ni", "Ni", "P", "P", "P", "P", "In", "In", "In", "In", "P", "P", "P", "P", "In", "In", "In", "In", "P", "P", "P", "P", "In", "In", "In", "In", "P", "P", "P", "P", "In", "In", "In", "In", "P", "P", "P", "P", "In", "In", "In", "In", "P", "P", "P", "P", "In", "In", "In", "In", "P", "P", "P", "P", "In", "In", "In", "In", "P", "P", "P", "P", "In", "In", "In", "In", "P", "P", "P", "P", "Ni", "Ni", "Ni", "Ni", "Ni", "Ni", "Ni", "Ni", "Ni", "Ni", "Ni", "Ni", "Ni", "Ni", "Ni", "Ni", "B", "B", "B", "B", "B", "B", "B", "B", "B", "B", "B", "B", "B", "B", "B", "B", "Ni", "Ni", "Ni", "Ni", "Ni", "Ni", "Ni", "Ni", "Ni", "Ni", "Ni", "Ni", "Ni", "Ni", "Ni", "Ni", "B", "B", "B", "B", "B", "B", "B", "B", "B", "B", "B", "B", "B", "B", "B", "B", "Ni", "Ni", "Ni", "Ni", "Ni", "Ni", "Ni", "Ni", "Ni", "Ni", "Ni", "Ni", "Ni", "Ni", "Ni", "Ni"], "cartesian_positions_angstrom": [[7.295, 7.276, -15.997], [3.12, 3.102, -15.998], [7.295, 3.101, -15.997], [3.12, 7.276, -15.997], [1.056, 5.167, -15.998], [5.231, 0.993, -15.998], [1.056, 0.992, -15.998], [5.231, 5.167, -15.998], [6.263, 6.223, -14.98], [2.089, 6.223, -14.98], [2.089, 2.048, -14.98], [6.263, 2.048, -14.98], [4.177, 8.308, -14.978], [8.352, 8.307, -14.978], [4.177, 4.133, -14.978], [8.352, 4.133, -14.978], [2.091, 4.138, -14.516], [6.266, 8.313, -14.516], [6.266, 4.138, -14.516], [2.091, 8.313, -14.516], [8.351, 6.219, -14.44], [4.177, 2.045, -14.44], [4.177, 6.22, -14.44], [8.352, 2.044, -14.44], [4.18, 4.128, -12.967], [4.18, 8.302, -12.967], [8.354, 8.3, -12.967], [0.006, 4.126, -12.967], [2.091, 6.235, -12.959], [2.091, 2.062, -12.959], [6.266, 2.061, -12.959], [6.266, 6.236, -12.959], [4.174, 6.211, -12.112], [4.174, 2.037, -12.113], [8.349, 6.21, -12.113], [8.349, 2.035, -12.113], [6.26, 2.093, -10.352], [2.086, 2.093, -10.353], [2.085, 6.267, -10.353], [6.261, 6.267, -10.353], [6.262, 8.353, -8.88], [2.088, 8.352, -8.88], [2.088, 4.177, -8.88], [6.262, 4.178, -8.879], [4.174, 4.174, -7.386], [4.174, 8.348, -7.386], [-0.0, 4.174, -7.386], [-0.001, 8.348, -7.386], [4.176, 6.26, -5.922], [4.176, 2.085, -5.922], [0.001, 6.26, -5.922], [0.001, 2.086, -5.922], [6.262, 2.087, -4.428], [6.262, 6.262, -4.428], [2.087, 2.087, -4.428], [2.087, 6.262, -4.428], [6.262, 4.174, -2.952], [6.262, 0.0, -2.952], [2.087, 4.174, -2.952], [2.087, 0.0, -2.952], [0.0, 8.349, -1.476], [0.0, 4.174, -1.476], [4.174, 8.349, -1.476], [4.174, 4.174, -1.476], [0.0, 2.087, 0.0], [0.0, 6.262, 0.0], [4.174, 2.087, 0.0], [4.174, 6.262, 0.0], [2.087, 6.262, 1.476], [2.087, 2.087, 1.476], [6.262, 6.262, 1.476], [6.262, 2.087, 1.476], [2.087, 0.0, 2.952], [2.087, 4.174, 2.952], [6.262, 0.0, 2.952], [6.262, 4.174, 2.952], [4.174, 4.174, 4.428], [4.174, 8.349, 4.428], [0.0, 4.174, 4.428], [0.0, 0.0, 4.428], [4.174, 6.26, 5.921], [4.174, 2.086, 5.921], [0.0, 6.26, 5.921], [-0.0, 2.086, 5.921], [6.261, 2.088, 7.384], [6.261, 6.263, 7.383], [2.086, 2.088, 7.383], [2.087, 6.263, 7.384], [2.083, 4.174, 8.878], [6.258, 4.174, 8.878], [6.258, 8.348, 8.878], [2.084, -0.0, 8.877], [8.344, 4.175, 10.354], [4.169, 0.0, 10.354], [8.344, 0.0, 10.354], [4.169, 4.175, 10.353], [4.192, 2.089, 12.115], [4.188, 6.264, 12.115], [0.014, 6.264, 12.115], [0.017, 2.089, 12.115], [0.01, 4.176, 12.96], [4.185, 0.002, 12.96], [4.185, 4.176, 12.96], [0.01, 0.002, 12.96], [2.105, 2.084, 12.966], [6.276, 6.259, 12.966], [2.102, 6.259, 12.966], [6.28, 2.085, 12.966], [4.191, 2.085, 14.442], [0.017, 2.085, 14.442], [4.189, 6.26, 14.442], [0.015, 6.26, 14.442], [2.099, 4.17, 14.517], [6.273, -0.004, 14.517], [2.099, 8.344, 14.517], [6.274, 4.17, 14.517], [6.275, 6.256, 14.977], [2.101, 6.256, 14.977], [6.276, 2.082, 14.977], [2.102, 2.082, 14.977], [4.186, 4.171, 14.98], [0.012, 4.171, 14.98], [4.186, 8.345, 14.98], [0.012, 8.345, 14.981], [7.309, 3.137, 15.998], [3.134, 3.137, 15.998], [7.308, 7.312, 15.998], [1.068, 5.201, 15.998], [3.134, 7.312, 15.998], [5.243, 1.027, 15.998], [1.068, 1.027, 15.998], [5.242, 5.202, 15.998], [1.038, 3.102, 16.557], [7.34, 1.062, 16.556], [1.037, 7.277, 16.557], [7.34, 5.236, 16.557], [5.212, 3.102, 16.557], [3.166, 1.062, 16.556], [5.212, 7.277, 16.557], [3.166, 5.236, 16.557], [1.066, 1.031, 18.068], [7.312, 7.308, 18.068], [1.066, 5.206, 18.068], [7.313, 3.134, 18.068], [5.24, 1.031, 18.068], [3.138, 7.308, 18.068], [5.24, 5.206, 18.068], [3.138, 3.134, 18.068], [1.056, 3.123, 18.63], [7.322, 1.04, 18.629], [1.056, 7.297, 18.63], [7.322, 5.214, 18.629], [5.23, 3.123, 18.63], [3.147, 1.04, 18.629], [5.23, 7.298, 18.63], [3.147, 5.214, 18.629], [0.018, 2.083, 19.625], [6.275, 8.341, 19.627], [0.018, 6.258, 19.625], [6.275, 4.166, 19.627], [4.192, 2.083, 19.625], [2.101, 8.341, 19.627], [4.192, 6.258, 19.625], [2.101, 4.166, 19.627], [0.009, 4.177, 20.187], [6.286, 2.075, 20.187], [0.009, 8.352, 20.187], [6.286, 6.25, 20.187], [4.184, 4.177, 20.187], [2.111, 2.075, 20.187], [4.184, 8.352, 20.187], [2.111, 6.25, 20.187], [0.04, 2.103, 21.698], [6.255, 8.323, 21.699], [0.04, 6.278, 21.698], [6.255, 4.149, 21.699], [4.214, 2.103, 21.698], [2.081, 8.323, 21.699], [4.214, 6.278, 21.698], [2.081, 4.149, 21.699]]}, "structure_relaxed_in_r2scan": {"lattice_angstrom": [[8.349, 0.0, 0.0], [0.0, 8.349, 0.0], [1.053, 1.082, 38.27]], "species": ["B", "B", "B", "B", "B", "B", "B", "B", "B", "B", "B", "B", "B", "B", "B", "B", "Ni", "Ni", "Ni", "Ni", "Ni", "Ni", "Ni", "Ni", "Ni", "Ni", "Ni", "Ni", "Ni", "Ni", "Ni", "Ni", "P", "P", "P", "P", "In", "In", "In", "In", "P", "P", "P", "P", "In", "In", "In", "In", "P", "P", "P", "P", "In", "In", "In", "In", "P", "P", "P", "P", "In", "In", "In", "In", "P", "P", "P", "P", "In", "In", "In", "In", "P", "P", "P", "P", "In", "In", "In", "In", "P", "P", "P", "P", "In", "In", "In", "In", "P", "P", "P", "P", "In", "In", "In", "In", "P", "P", "P", "P", "Ni", "Ni", "Ni", "Ni", "Ni", "Ni", "Ni", "Ni", "Ni", "Ni", "Ni", "Ni", "Ni", "Ni", "Ni", "Ni", "B", "B", "B", "B", "B", "B", "B", "B", "B", "B", "B", "B", "B", "B", "B", "B", "Ni", "Ni", "Ni", "Ni", "Ni", "Ni", "Ni", "Ni", "Ni", "Ni", "Ni", "Ni", "Ni", "Ni", "Ni", "Ni", "B", "B", "B", "B", "B", "B", "B", "B", "B", "B", "B", "B", "B", "B", "B", "B", "Ni", "Ni", "Ni", "Ni", "Ni", "Ni", "Ni", "Ni", "Ni", "Ni", "Ni", "Ni", "Ni", "Ni", "Ni", "Ni"], "cartesian_positions_angstrom": [[7.304, 7.269, -15.991], [3.13, 3.095, -15.991], [7.304, 3.095, -15.991], [3.13, 7.269, -15.991], [1.059, 5.169, -15.993], [5.234, 0.995, -15.993], [1.06, 0.995, -15.993], [5.234, 5.169, -15.993], [6.268, 6.221, -14.985], [2.094, 6.221, -14.985], [2.094, 2.047, -14.985], [6.268, 2.047, -14.985], [4.183, 8.304, -14.981], [8.357, 8.304, -14.981], [4.183, 4.129, -14.981], [8.357, 4.129, -14.981], [2.094, 4.137, -14.491], [6.269, 8.312, -14.491], [6.269, 4.137, -14.491], [2.094, 8.312, -14.491], [8.356, 6.214, -14.433], [4.181, 2.039, -14.433], [4.181, 6.214, -14.433], [8.356, 2.039, -14.433], [4.183, 4.121, -12.965], [4.184, 8.296, -12.965], [8.358, 8.296, -12.965], [0.009, 4.121, -12.965], [2.095, 6.235, -12.946], [2.095, 2.061, -12.946], [6.27, 2.061, -12.946], [6.27, 6.236, -12.946], [4.181, 6.204, -12.125], [4.181, 2.03, -12.125], [8.356, 6.204, -12.125], [8.356, 2.03, -12.125], [6.267, 2.088, -10.368], [2.093, 2.088, -10.368], [2.093, 6.262, -10.368], [6.267, 6.262, -10.368], [6.265, 8.348, -8.888], [2.09, 8.348, -8.888], [2.09, 4.173, -8.888], [6.265, 4.173, -8.888], [4.177, 4.172, -7.396], [4.177, 8.346, -7.396], [0.003, 4.172, -7.396], [0.002, 8.346, -7.396], [4.175, 6.26, -5.91], [4.175, 2.085, -5.91], [0.0, 6.26, -5.91], [0.0, 2.085, -5.91], [6.262, 2.087, -4.428], [6.262, 6.262, -4.428], [2.087, 2.087, -4.428], [2.087, 6.262, -4.428], [6.262, 4.174, -2.952], [6.262, 0.0, -2.952], [2.087, 4.174, -2.952], [2.087, 0.0, -2.952], [0.0, 8.349, -1.476], [0.0, 4.174, -1.476], [4.174, 8.349, -1.476], [4.174, 4.174, -1.476], [0.0, 2.087, 0.0], [0.0, 6.262, 0.0], [4.174, 2.087, 0.0], [4.174, 6.262, 0.0], [2.087, 6.262, 1.476], [2.087, 2.087, 1.476], [6.262, 6.262, 1.476], [6.262, 2.087, 1.476], [2.087, 0.0, 2.952], [2.087, 4.174, 2.952], [6.262, 0.0, 2.952], [6.262, 4.174, 2.952], [4.174, 4.174, 4.428], [4.174, 8.349, 4.428], [0.0, 4.174, 4.428], [0.0, 0.0, 4.428], [4.176, 6.262, 5.908], [4.176, 2.087, 5.908], [0.001, 6.262, 5.908], [0.001, 2.087, 5.908], [6.263, 2.087, 7.393], [6.263, 6.262, 7.393], [2.088, 2.087, 7.393], [2.088, 6.262, 7.393], [2.087, 4.174, 8.883], [6.262, 4.174, 8.883], [6.262, 8.348, 8.883], [2.088, -0.0, 8.883], [8.348, 4.174, 10.363], [4.174, -0.001, 10.363], [8.348, -0.001, 10.363], [4.174, 4.174, 10.363], [4.196, 2.085, 12.12], [4.195, 6.26, 12.12], [0.021, 6.26, 12.12], [0.022, 2.085, 12.12], [0.011, 4.172, 12.941], [4.186, -0.002, 12.941], [4.186, 4.172, 12.941], [0.011, -0.002, 12.941], [2.108, 2.083, 12.959], [6.281, 6.258, 12.959], [2.107, 6.258, 12.959], [6.282, 2.083, 12.959], [4.193, 2.085, 14.427], [0.018, 2.085, 14.427], [4.192, 6.259, 14.427], [0.018, 6.259, 14.427], [2.102, 4.171, 14.485], [6.277, -0.003, 14.485], [2.102, 8.346, 14.485], [6.277, 4.171, 14.485], [6.279, 6.257, 14.975], [2.105, 6.257, 14.975], [6.279, 2.083, 14.975], [2.105, 2.083, 14.975], [4.19, 4.172, 14.979], [0.016, 4.172, 14.979], [4.19, 8.346, 14.979], [0.016, 8.346, 14.979], [7.315, 3.136, 15.985], [3.141, 3.136, 15.985], [7.315, 7.31, 15.985], [1.066, 5.206, 15.986], [3.141, 7.31, 15.985], [5.241, 1.032, 15.986], [1.067, 1.032, 15.986], [5.241, 5.206, 15.986], [1.049, 3.111, 16.56], [7.333, 1.055, 16.562], [1.048, 7.286, 16.56], [7.333, 5.229, 16.562], [5.223, 3.111, 16.56], [3.159, 1.055, 16.562], [5.223, 7.286, 16.56], [3.159, 5.229, 16.562], [1.063, 1.039, 18.064], [7.32, 7.302, 18.062], [1.062, 5.214, 18.064], [7.32, 3.127, 18.062], [5.237, 1.039, 18.064], [3.146, 7.302, 18.062], [5.237, 5.214, 18.064], [3.146, 3.127, 18.062], [1.058, 3.126, 18.637], [7.325, 1.04, 18.641], [1.058, 7.301, 18.637], [7.325, 5.214, 18.641], [5.232, 3.126, 18.637], [3.151, 1.04, 18.641], [5.232, 7.301, 18.637], [3.151, 5.214, 18.641], [0.018, 2.086, 19.626], [6.278, 8.342, 19.622], [0.018, 6.26, 19.626], [6.278, 4.167, 19.622], [4.192, 2.086, 19.626], [2.104, 8.342, 19.622], [4.192, 6.26, 19.626], [2.104, 4.167, 19.622], [0.016, 4.172, 20.201], [6.279, 2.081, 20.2], [0.016, 8.346, 20.201], [6.279, 6.255, 20.199], [4.191, 4.172, 20.201], [2.105, 2.081, 20.199], [4.191, 8.346, 20.201], [2.105, 6.255, 20.199], [0.033, 2.094, 21.704], [6.263, 8.333, 21.702], [0.033, 6.269, 21.704], [6.263, 4.159, 21.702], [4.207, 2.094, 21.704], [2.089, 8.333, 21.702], [4.207, 6.269, 21.704], [2.089, 4.159, 21.702]]}}, {"contact_face": "(110)", "contact_strains_percent": [0.0, -0.4], "area_angstrom2": 69.7, "formula": "B48In32Ni60P34", "electron_barrier_eV": 0.55, "hole_barrier_eV": 0.78, "interface_energy_J_per_m2": 0.73, "k_mesh": [4, 2, 1], "largest_force_eV_per_angstrom": 0.044, "relaxation_settled": true, "thickest_mixed_layer_angstrom": 0.0, "contact_atoms": 108, "contact_atoms_over_3.6_angstrom_from_the_semiconductors": 66, "structure_from_the_learned_potential": {"lattice_angstrom": [[4.174, 4.174, 0.0], [-8.349, 8.349, 0.0], [-3.25, 1.124, 36.834]], "species": ["Ni", "Ni", "Ni", "Ni", "Ni", "Ni", "B", "B", "B", "B", "B", "B", "B", "B", "B", "B", "B", "B", "Ni", "Ni", "Ni", "Ni", "Ni", "Ni", "Ni", "Ni", "Ni", "Ni", "Ni", "Ni", "P", "P", "P", "In", "In", "In", "In", "P", "P", "P", "P", "In", "In", "In", "In", "P", "P", "P", "P", "In", "In", "In", "In", "P", "P", "P", "P", "In", "In", "In", "In", "P", "P", "P", "P", "In", "In", "In", "In", "P", "P", "P", "P", "In", "In", "In", "In", "P", "P", "P", "P", "In", "In", "In", "In", "P", "P", "P", "P", "In", "In", "In", "In", "P", "P", "P", "Ni", "Ni", "Ni", "Ni", "Ni", "Ni", "Ni", "Ni", "Ni", "Ni", "Ni", "Ni", "B", "B", "B", "B", "B", "B", "B", "B", "B", "B", "B", "B", "Ni", "Ni", "Ni", "Ni", "Ni", "Ni", "Ni", "Ni", "Ni", "Ni", "Ni", "Ni", "B", "B", "B", "B", "B", "B", "B", "B", "B", "B", "B", "B", "Ni", "Ni", "Ni", "Ni", "Ni", "Ni", "Ni", "Ni", "Ni", "Ni", "Ni", "Ni", "B", "B", "B", "B", "B", "B", "B", "B", "B", "B", "B", "B", "Ni", "Ni", "Ni", "Ni", "Ni", "Ni"], "cartesian_positions_angstrom": [[-4.886, 7.034, -15.361], [-0.007, 6.336, -15.354], [2.757, 3.554, -15.323], [-2.788, 9.132, -15.323], [-2.1, 4.239, -15.294], [0.694, 1.475, -15.272], [-3.518, 5.661, -14.586], [-4.214, 10.533, -14.567], [1.372, 4.955, -14.543], [-1.426, 7.756, -14.532], [-6.299, 8.461, -14.497], [-0.737, 2.878, -14.433], [-1.773, 6.02, -14.18], [-6.634, 6.721, -14.16], [-4.57, 8.8, -14.134], [-3.873, 3.912, -14.125], [-1.077, 1.161, -14.092], [1.001, 3.208, -14.071], [-3.175, 7.428, -13.498], [-0.367, 4.639, -13.469], [-8.053, 8.11, -13.465], [-5.243, 5.315, -13.472], [-2.516, 2.536, -13.423], [-5.941, 10.207, -13.4], [-2.816, 5.0, -12.792], [-3.49, 9.852, -12.778], [-5.545, 7.688, -12.761], [-0.753, 7.008, -12.749], [2.077, 4.271, -12.692], [-0.052, 2.177, -12.64], [-4.763, 11.225, -11.683], [-4.152, 6.37, -11.696], [0.535, 5.68, -11.67], [-2.338, 10.456, -10.404], [1.451, 2.107, -10.352], [-1.854, 6.249, -10.347], [-1.506, 2.014, -10.274], [-6.326, 8.358, -8.905], [-2.08, 8.368, -8.911], [-2.021, 4.159, -8.877], [2.088, 4.13, -8.769], [4.169, 4.111, -7.333], [0.02, 4.222, -7.323], [0.027, 8.38, -7.433], [-4.205, 8.329, -7.452], [0.0, 2.078, -5.904], [-0.005, 6.321, -5.896], [-4.174, 6.27, -5.928], [-4.166, 10.371, -5.893], [-2.087, 10.436, -4.428], [-6.262, 10.436, -4.428], [2.087, 6.262, -4.428], [-2.087, 6.262, -4.428], [-6.262, 8.349, -2.952], [2.087, 4.174, -2.952], [-2.087, 4.174, -2.952], [-2.087, 8.349, -2.952], [0.0, 8.349, -1.476], [-4.174, 8.349, -1.476], [4.174, 4.174, -1.476], [0.0, 4.174, -1.476], [-4.174, 6.262, 0.0], [-4.174, 10.436, 0.0], [0.0, 2.087, 0.0], [0.0, 6.262, 0.0], [2.087, 6.262, 1.476], [-2.087, 6.262, 1.476], [-2.087, 10.436, 1.476], [2.087, 2.087, 1.476], [-2.087, 4.174, 2.952], [-2.087, 8.349, 2.952], [-6.262, 8.349, 2.952], [2.087, 4.174, 2.952], [4.174, 4.174, 4.428], [0.0, 4.174, 4.428], [0.0, 8.349, 4.428], [-4.174, 8.349, 4.428], [-0.068, 2.094, 5.893], [0.005, 6.261, 5.928], [-4.114, 6.255, 5.897], [-4.182, 10.435, 5.903], [-2.039, 10.453, 7.322], [2.021, 2.079, 7.328], [2.062, 6.236, 7.45], [-2.059, 6.287, 7.438], [-6.302, 8.349, 8.766], [-2.101, 8.414, 8.878], [-2.071, 4.178, 8.917], [2.097, 4.109, 8.895], [-4.247, 8.931, 10.275], [-4.19, 4.404, 10.357], [-4.153, 11.889, 10.342], [0.028, 3.92, 10.395], [-4.799, 6.809, 11.681], [0.745, 1.506, 11.69], [0.056, 6.279, 11.706], [-4.124, 10.39, 12.646], [-6.214, 8.338, 12.7], [-3.474, 5.511, 12.753], [1.373, 4.889, 12.77], [-0.627, 2.779, 12.787], [-1.311, 7.621, 12.8], [-0.276, 0.326, 13.408], [-3.772, 7.923, 13.432], [-0.995, 5.195, 13.485], [1.805, 2.385, 13.475], [-5.841, 5.898, 13.478], [-3.056, 3.087, 13.505], [-3.1, 11.443, 14.079], [-5.145, 9.365, 14.095], [-2.398, 6.567, 14.133], [2.491, 5.871, 14.136], [0.413, 3.807, 14.17], [-4.463, 4.493, 14.184], [-3.428, 9.704, 14.44], [2.156, 4.141, 14.504], [-2.727, 4.837, 14.539], [-5.526, 7.638, 14.551], [0.053, 2.051, 14.573], [-0.646, 6.922, 14.594], [-4.828, 11.132, 15.28], [-2.066, 8.338, 15.303], [-1.349, 3.474, 15.33], [-6.925, 9.021, 15.33], [-4.144, 6.257, 15.361], [0.728, 5.553, 15.37], [-4.487, 8.705, 16.069], [-1.713, 5.909, 16.11], [1.083, 3.122, 16.095], [-6.592, 6.594, 16.064], [-3.797, 3.823, 16.116], [-1.013, 1.035, 16.094], [-3.122, 7.324, 16.884], [-0.338, 4.533, 16.894], [-5.898, 10.1, 16.862], [-5.217, 5.23, 16.882], [-2.42, 2.449, 16.893], [-7.99, 8.009, 16.865], [-1.426, 7.708, 17.254], [1.364, 4.921, 17.272], [-4.205, 10.49, 17.23], [-3.509, 5.617, 17.27], [-0.724, 2.836, 17.26], [-6.286, 8.395, 17.24], [-0.054, 6.338, 18.039], [2.733, 3.552, 18.021], [-2.836, 9.123, 18.017], [-2.14, 4.252, 18.043], [0.648, 1.467, 18.017], [-4.923, 7.03, 18.014], [-5.263, 9.462, 18.799], [-2.483, 6.682, 18.828], [0.299, 3.901, 18.824], [-7.35, 7.377, 18.802], [-4.568, 4.591, 18.825], [-1.787, 1.813, 18.822], [-3.899, 8.094, 19.571], [-1.121, 5.318, 19.601], [1.669, 2.53, 19.582], [-5.982, 6.004, 19.588], [-3.201, 3.224, 19.611], [-0.42, 0.445, 19.569], [-2.192, 8.482, 19.958], [0.584, 5.705, 19.977], [-4.982, 11.266, 19.949], [-4.285, 6.387, 19.959], [-1.507, 3.614, 19.978], [-7.067, 9.184, 19.947], [-0.811, 7.115, 20.771], [1.956, 4.335, 20.747], [-3.606, 9.89, 20.73], [-2.921, 5.01, 20.778], [-0.132, 2.241, 20.746], [-5.693, 7.806, 20.726]]}, "structure_relaxed_in_r2scan": {"lattice_angstrom": [[4.174, 4.174, 0.0], [-8.349, 8.349, 0.0], [-3.238, 1.115, 36.829]], "species": ["Ni", "Ni", "Ni", "Ni", "Ni", "Ni", "B", "B", "B", "B", "B", "B", "B", "B", "B", "B", "B", "B", "Ni", "Ni", "Ni", "Ni", "Ni", "Ni", "Ni", "Ni", "Ni", "Ni", "Ni", "Ni", "P", "P", "P", "In", "In", "In", "In", "P", "P", "P", "P", "In", "In", "In", "In", "P", "P", "P", "P", "In", "In", "In", "In", "P", "P", "P", "P", "In", "In", "In", "In", "P", "P", "P", "P", "In", "In", "In", "In", "P", "P", "P", "P", "In", "In", "In", "In", "P", "P", "P", "P", "In", "In", "In", "In", "P", "P", "P", "P", "In", "In", "In", "In", "P", "P", "P", "Ni", "Ni", "Ni", "Ni", "Ni", "Ni", "Ni", "Ni", "Ni", "Ni", "Ni", "Ni", "B", "B", "B", "B", "B", "B", "B", "B", "B", "B", "B", "B", "Ni", "Ni", "Ni", "Ni", "Ni", "Ni", "Ni", "Ni", "Ni", "Ni", "Ni", "Ni", "B", "B", "B", "B", "B", "B", "B", "B", "B", "B", "B", "B", "Ni", "Ni", "Ni", "Ni", "Ni", "Ni", "Ni", "Ni", "Ni", "Ni", "Ni", "Ni", "B", "B", "B", "B", "B", "B", "B", "B", "B", "B", "B", "B", "Ni", "Ni", "Ni", "Ni", "Ni", "Ni"], "cartesian_positions_angstrom": [[-4.872, 7.029, -15.342], [0.004, 6.326, -15.341], [2.764, 3.54, -15.315], [-2.796, 9.114, -15.305], [-2.103, 4.223, -15.278], [0.697, 1.462, -15.275], [-3.518, 5.659, -14.573], [-4.218, 10.53, -14.554], [1.375, 4.94, -14.538], [-1.424, 7.74, -14.532], [-6.29, 8.447, -14.506], [-0.733, 2.864, -14.44], [-1.778, 6.012, -14.176], [-6.645, 6.711, -14.164], [-4.56, 8.798, -14.123], [-3.867, 3.909, -14.123], [-1.072, 1.152, -14.097], [0.997, 3.202, -14.081], [-3.149, 7.434, -13.472], [-0.383, 4.625, -13.47], [-8.033, 8.119, -13.469], [-5.265, 5.298, -13.478], [-2.5, 2.526, -13.41], [-5.954, 10.186, -13.392], [-2.835, 4.997, -12.764], [-3.504, 9.859, -12.746], [-5.534, 7.657, -12.759], [-0.729, 6.99, -12.74], [2.079, 4.251, -12.691], [-0.066, 2.178, -12.611], [-4.756, 11.256, -11.666], [-4.172, 6.354, -11.694], [0.543, 5.64, -11.659], [-2.35, 10.48, -10.387], [1.45, 2.11, -10.373], [-1.858, 6.259, -10.353], [-1.499, 2.06, -10.283], [-6.327, 8.38, -8.905], [-2.085, 8.372, -8.927], [-2.023, 4.178, -8.874], [2.09, 4.152, -8.804], [4.162, 4.116, -7.339], [0.028, 4.232, -7.328], [0.023, 8.386, -7.434], [-4.204, 8.336, -7.449], [-0.001, 2.084, -5.907], [-0.005, 6.327, -5.897], [-4.176, 6.276, -5.93], [-4.168, 10.38, -5.895], [-2.087, 10.436, -4.428], [-6.262, 10.436, -4.428], [2.087, 6.262, -4.428], [-2.087, 6.262, -4.428], [-6.262, 8.349, -2.952], [2.087, 4.174, -2.952], [-2.087, 4.174, -2.952], [-2.087, 8.349, -2.952], [0.0, 8.349, -1.476], [-4.174, 8.349, -1.476], [4.174, 4.174, -1.476], [0.0, 4.174, -1.476], [-4.174, 6.262, 0.0], [-4.174, 10.436, 0.0], [0.0, 2.087, 0.0], [0.0, 6.262, 0.0], [2.087, 6.262, 1.476], [-2.087, 6.262, 1.476], [-2.087, 10.436, 1.476], [2.087, 2.087, 1.476], [-2.087, 4.174, 2.952], [-2.087, 8.349, 2.952], [-6.262, 8.349, 2.952], [2.087, 4.174, 2.952], [4.174, 4.174, 4.428], [0.0, 4.174, 4.428], [0.0, 8.349, 4.428], [-4.174, 8.349, 4.428], [-0.061, 2.094, 5.895], [0.01, 6.261, 5.932], [-4.112, 6.257, 5.898], [-4.18, 10.436, 5.908], [-2.033, 10.464, 7.33], [2.024, 2.074, 7.339], [2.069, 6.236, 7.45], [-2.054, 6.286, 7.438], [-6.29, 8.352, 8.805], [-2.089, 8.415, 8.879], [-2.066, 4.178, 8.933], [2.11, 4.111, 8.904], [-4.209, 8.937, 10.289], [-4.181, 4.407, 10.359], [-4.16, 11.886, 10.369], [0.042, 3.912, 10.393], [-4.835, 6.814, 11.666], [0.772, 1.509, 11.673], [0.056, 6.274, 11.7], [-4.123, 10.377, 12.615], [-6.232, 8.345, 12.697], [-3.491, 5.537, 12.746], [1.354, 4.908, 12.764], [-0.623, 2.762, 12.757], [-1.309, 7.606, 12.77], [-0.294, 0.316, 13.404], [-3.779, 7.942, 13.419], [-1.008, 5.179, 13.479], [1.812, 2.408, 13.475], [-5.856, 5.884, 13.477], [-3.047, 3.118, 13.485], [-3.106, 11.44, 14.09], [-5.155, 9.37, 14.101], [-2.396, 6.575, 14.131], [2.492, 5.883, 14.135], [0.406, 3.8, 14.17], [-4.471, 4.492, 14.182], [-3.443, 9.71, 14.448], [2.141, 4.152, 14.514], [-2.741, 4.846, 14.538], [-5.542, 7.644, 14.544], [0.05, 2.052, 14.564], [-0.649, 6.925, 14.582], [-4.846, 11.138, 15.281], [-2.086, 8.341, 15.286], [-1.364, 3.478, 15.312], [-6.94, 9.036, 15.326], [-4.155, 6.273, 15.347], [0.721, 5.57, 15.35], [-4.489, 8.698, 16.066], [-1.711, 5.892, 16.093], [1.087, 3.122, 16.094], [-6.592, 6.59, 16.057], [-3.787, 3.824, 16.108], [-1.014, 1.02, 16.093], [-3.115, 7.318, 16.882], [-0.334, 4.531, 16.887], [-5.898, 10.101, 16.863], [-5.213, 5.228, 16.872], [-2.419, 2.448, 16.888], [-7.988, 8.006, 16.867], [-1.425, 7.708, 17.249], [1.362, 4.925, 17.263], [-4.206, 10.491, 17.23], [-3.508, 5.617, 17.263], [-0.729, 2.84, 17.25], [-6.29, 8.396, 17.242], [-0.059, 6.339, 18.022], [2.726, 3.556, 18.015], [-2.836, 9.123, 18.002], [-2.14, 4.255, 18.032], [0.645, 1.473, 18.002], [-4.929, 7.033, 17.998], [-5.255, 9.457, 18.804], [-2.474, 6.675, 18.843], [0.306, 3.888, 18.834], [-7.346, 7.366, 18.815], [-4.561, 4.586, 18.829], [-1.775, 1.806, 18.825], [-3.892, 8.09, 19.573], [-1.111, 5.307, 19.598], [1.678, 2.52, 19.587], [-5.978, 5.997, 19.588], [-3.195, 3.218, 19.604], [-0.41, 0.436, 19.574], [-2.19, 8.483, 19.959], [0.589, 5.702, 19.97], [-4.977, 11.261, 19.955], [-4.281, 6.384, 19.959], [-1.502, 3.608, 19.973], [-7.063, 9.18, 19.944], [-0.808, 7.108, 20.771], [1.96, 4.335, 20.738], [-3.618, 9.886, 20.745], [-2.92, 5.006, 20.778], [-0.138, 2.236, 20.75], [-5.685, 7.807, 20.726]]}}, {"contact_face": "(010)", "contact_strains_percent": [1.2, -0.4], "area_angstrom2": 87.1, "formula": "B60In40Ni83P46", "electron_barrier_eV": 0.48, "hole_barrier_eV": 0.86, "interface_energy_J_per_m2": 0.89, "k_mesh": [4, 4, 1], "largest_force_eV_per_angstrom": 0.108, "relaxation_settled": true, "thickest_mixed_layer_angstrom": 0.5, "contact_atoms": 143, "contact_atoms_over_3.6_angstrom_from_the_semiconductors": 85, "structure_from_the_learned_potential": {"lattice_angstrom": [[4.174, 8.349, 0.0], [-8.349, 4.174, 0.0], [-2.17, -0.319, 37.877]], "species": ["B", "B", "B", "B", "B", "B", "B", "B", "B", "B", "B", "B", "B", "B", "B", "B", "B", "B", "B", "B", "Ni", "Ni", "Ni", "Ni", "Ni", "Ni", "Ni", "Ni", "Ni", "Ni", "Ni", "Ni", "Ni", "Ni", "Ni", "Ni", "Ni", "Ni", "Ni", "Ni", "P", "P", "P", "P", "P", "P", "Ni", "In", "In", "In", "In", "In", "P", "P", "P", "P", "P", "In", "In", "In", "In", "In", "P", "P", "P", "P", "P", "In", "In", "In", "In", "In", "P", "P", "P", "P", "P", "In", "In", "In", "In", "In", "P", "P", "P", "P", "P", "In", "In", "In", "In", "In", "P", "P", "P", "P", "P", "In", "In", "In", "In", "In", "P", "P", "P", "P", "P", "In", "In", "In", "In", "In", "P", "P", "P", "P", "P", "In", "In", "In", "In", "In", "Ni", "Ni", "P", "P", "P", "P", "P", "Ni", "Ni", "Ni", "Ni", "Ni", "Ni", "Ni", "Ni", "Ni", "Ni", "Ni", "Ni", "Ni", "Ni", "Ni", "Ni", "Ni", "Ni", "Ni", "Ni", "B", "B", "B", "B", "B", "B", "B", "B", "B", "B", "B", "B", "B", "B", "B", "B", "B", "B", "B", "B", "Ni", "Ni", "Ni", "Ni", "Ni", "Ni", "Ni", "Ni", "Ni", "Ni", "Ni", "Ni", "Ni", "Ni", "Ni", "Ni", "Ni", "Ni", "Ni", "Ni", "B", "B", "B", "B", "B", "B", "B", "B", "B", "B", "B", "B", "B", "B", "B", "B", "B", "B", "B", "B", "Ni", "Ni", "Ni", "Ni", "Ni", "Ni", "Ni", "Ni", "Ni", "Ni", "Ni", "Ni", "Ni", "Ni", "Ni", "Ni", "Ni", "Ni", "Ni", "Ni"], "cartesian_positions_angstrom": [[-5.915, 4.73, -15.856], [-2.99, 4.304, -15.816], [0.75, 9.729, -15.798], [-0.503, 0.945, -15.795], [-0.058, 3.856, -15.784], [0.352, 6.794, -15.774], [-2.169, 10.136, -15.781], [-2.587, 7.218, -15.771], [-5.474, 7.647, -15.76], [-5.076, 10.53, -15.74], [-1.521, 4.088, -14.805], [-1.123, 6.968, -14.795], [-7.378, 4.926, -14.804], [-1.981, 1.153, -14.788], [-0.722, 9.973, -14.793], [-4.451, 4.531, -14.793], [1.419, 3.64, -14.766], [1.808, 6.598, -14.757], [-3.594, 10.358, -14.759], [-4.037, 7.389, -14.709], [-6.094, 3.332, -14.375], [-5.712, 6.144, -14.337], [-2.79, 5.727, -14.322], [0.438, 8.314, -14.277], [0.223, 5.278, -14.26], [-3.19, 2.87, -14.268], [-0.317, 2.366, -14.264], [3.463, 7.844, -14.247], [-2.358, 8.626, -14.168], [-5.214, 9.107, -14.094], [-1.087, 6.747, -12.797], [-1.505, 4.086, -12.769], [-0.75, 10.159, -12.769], [-3.362, 10.576, -12.767], [-7.293, 4.937, -12.759], [1.422, 3.516, -12.741], [-4.536, 4.598, -12.745], [1.655, 6.816, -12.725], [-2.105, 1.126, -12.725], [-4.131, 7.089, -12.663], [3.572, 7.872, -11.954], [-3.323, 3.023, -11.918], [0.094, 8.339, -11.925], [0.246, 5.217, -11.907], [-0.231, 2.326, -11.872], [-4.44, 9.002, -11.814], [-2.235, 8.464, -11.408], [-2.603, 5.907, -10.799], [-5.827, 6.192, -10.724], [-1.976, 10.793, -10.481], [2.124, 6.078, -10.141], [-1.932, 2.062, -9.884], [-2.143, 8.365, -9.104], [-6.231, 4.337, -8.881], [-2.083, 4.34, -8.778], [-6.255, 8.096, -8.834], [2.076, 8.218, -8.694], [-0.16, 8.349, -7.468], [-4.181, 4.201, -7.336], [-4.122, 8.324, -7.482], [0.054, -0.031, -7.325], [0.048, 4.205, -7.347], [-4.189, 2.069, -5.932], [-4.165, 6.297, -5.896], [-4.156, 10.378, -5.916], [-0.007, 2.088, -5.903], [-0.005, 6.302, -5.909], [2.087, 6.262, -4.428], [-2.087, 2.087, -4.428], [-2.087, 6.262, -4.428], [-2.087, 10.436, -4.428], [-6.262, 6.262, -4.428], [2.087, 8.349, -2.952], [-2.087, 4.174, -2.952], [-2.087, 8.349, -2.952], [-6.262, 4.174, -2.952], [2.087, 4.174, -2.952], [-4.174, 8.349, -1.476], [0.0, 0.0, -1.476], [0.0, 4.174, -1.476], [0.0, 8.349, -1.476], [-4.174, 4.174, -1.476], [-4.174, 10.436, 0.0], [0.0, 2.087, 0.0], [0.0, 6.262, 0.0], [-4.174, 2.087, 0.0], [-4.174, 6.262, 0.0], [-2.087, 6.262, 1.476], [-2.087, 10.436, 1.476], [-6.262, 6.262, 1.476], [2.087, 6.262, 1.476], [-2.087, 2.087, 1.476], [-2.087, 8.349, 2.952], [-6.262, 4.174, 2.952], [2.087, 4.174, 2.952], [2.087, 8.349, 2.952], [-2.087, 4.174, 2.952], [0.0, 4.174, 4.428], [0.0, 8.349, 4.428], [-4.174, 4.174, 4.428], [-4.174, 8.349, 4.428], [0.0, 0.0, 4.428], [0.04, 6.252, 5.898], [-4.176, 2.095, 5.909], [-4.203, 6.275, 5.928], [-4.222, 10.414, 5.908], [0.06, 2.096, 5.898], [-6.261, 6.403, 7.489], [2.079, 6.184, 7.477], [-2.035, 2.064, 7.321], [-2.071, 6.26, 7.324], [-2.128, 10.378, 7.34], [-6.373, 4.176, 8.718], [1.914, 8.345, 8.778], [-1.936, 4.185, 8.776], [-1.96, 8.298, 8.876], [2.1, 4.222, 9.13], [-4.186, 3.831, 9.921], [4.022, 8.388, 10.17], [-3.856, 8.207, 10.495], [0.003, 8.231, 10.623], [-0.365, 4.792, 10.769], [2.149, 4.299, 11.452], [-3.93, 2.237, 11.861], [-3.352, 5.405, 11.924], [-1.504, 1.936, 11.948], [2.737, 6.677, 11.948], [-6.463, 6.158, 11.962], [-2.066, 10.83, 11.977], [0.801, 6.151, 12.706], [-3.97, 9.677, 12.706], [-8.098, 4.689, 12.71], [-5.194, 4.289, 12.729], [-4.586, 6.967, 12.779], [0.302, 3.174, 12.788], [-1.712, 6.511, 12.808], [1.484, 8.676, 12.819], [-2.204, 3.78, 12.842], [-1.364, 9.031, 12.864], [-6.037, 8.586, 14.18], [2.89, 7.201, 14.189], [-2.601, 11.138, 14.22], [-6.443, 5.786, 14.277], [-1.132, 1.885, 14.304], [-3.5, 5.285, 14.335], [-3.918, 2.294, 14.328], [-0.577, 4.857, 14.399], [-3.031, 8.109, 14.396], [-0.142, 7.677, 14.431], [-4.282, 9.77, 14.749], [1.101, 6.053, 14.769], [-8.089, 4.427, 14.752], [-5.168, 4.02, 14.782], [0.632, 3.184, 14.803], [1.504, 8.921, 14.812], [-4.743, 6.955, 14.815], [-1.392, 9.374, 14.831], [-1.812, 6.484, 14.852], [-2.265, 3.598, 14.848], [2.576, 5.829, 15.762], [-6.633, 4.223, 15.775], [2.982, 8.748, 15.785], [-6.217, 7.158, 15.8], [-2.857, 9.626, 15.813], [-3.732, 3.775, 15.821], [-0.799, 3.36, 15.842], [0.064, 9.185, 15.849], [-3.293, 6.699, 15.871], [-0.346, 6.26, 15.893], [-2.455, 2.096, 16.399], [-2.054, 5.033, 16.426], [-4.971, 5.455, 16.376], [0.46, 1.696, 16.355], [-1.606, 7.932, 16.449], [-4.556, 8.378, 16.383], [0.923, 4.612, 16.396], [-1.212, 10.867, 16.371], [-4.11, 11.276, 16.334], [1.354, 7.491, 16.387], [0.062, 9.192, 17.906], [-3.715, 3.766, 17.895], [-6.632, 4.195, 17.863], [2.983, 8.766, 17.875], [-3.296, 6.696, 17.922], [-6.209, 7.118, 17.89], [-0.777, 3.353, 17.904], [-2.872, 9.622, 17.892], [2.573, 5.853, 17.888], [-0.349, 6.262, 17.932], [-2.453, 2.094, 18.453], [-2.032, 5.018, 18.481], [-4.957, 5.446, 18.45], [0.468, 1.69, 18.437], [-1.615, 7.942, 18.485], [-4.54, 8.366, 18.463], [0.895, 4.604, 18.469], [-1.2, 10.867, 18.443], [-4.118, 11.28, 18.43], [1.311, 7.513, 18.465], [-3.915, 2.307, 19.45], [-3.496, 5.226, 19.456], [-6.419, 5.654, 19.433], [-0.99, 1.885, 19.441], [-3.081, 8.158, 19.465], [-5.995, 8.571, 19.47], [-0.566, 4.804, 19.478], [-2.659, 11.082, 19.434], [2.771, 7.31, 19.445], [-0.15, 7.731, 19.47], [-2.235, 3.553, 20.018], [-1.816, 6.477, 20.036], [-4.749, 6.906, 20.023], [0.69, 3.151, 20.021], [-1.407, 9.406, 20.013], [-4.334, 9.824, 20.015], [1.106, 6.05, 20.038], [-5.16, 3.983, 19.994], [-8.086, 4.397, 19.981], [1.513, 8.982, 20.01], [-3.918, 2.304, 21.518], [-3.477, 5.22, 21.519], [-6.414, 5.654, 21.491], [-0.996, 1.891, 21.508], [-3.103, 8.158, 21.528], [-5.993, 8.554, 21.579], [-0.536, 4.796, 21.563], [-2.637, 11.086, 21.495], [2.746, 7.319, 21.508], [-0.155, 7.726, 21.544]]}, "structure_relaxed_in_r2scan": {"lattice_angstrom": [[4.174, 8.349, 0.0], [-8.349, 4.174, 0.0], [-2.176, -0.349, 37.911]], "species": ["B", "B", "B", "B", "B", "B", "B", "B", "B", "B", "B", "B", "B", "B", "B", "B", "B", "B", "B", "B", "Ni", "Ni", "Ni", "Ni", "Ni", "Ni", "Ni", "Ni", "Ni", "Ni", "Ni", "Ni", "Ni", "Ni", "Ni", "Ni", "Ni", "Ni", "Ni", "Ni", "P", "P", "P", "P", "P", "P", "Ni", "In", "In", "In", "In", "In", "P", "P", "P", "P", "P", "In", "In", "In", "In", "In", "P", "P", "P", "P", "P", "In", "In", "In", "In", "In", "P", "P", "P", "P", "P", "In", "In", "In", "In", "In", "P", "P", "P", "P", "P", "In", "In", "In", "In", "In", "P", "P", "P", "P", "P", "In", "In", "In", "In", "In", "P", "P", "P", "P", "P", "In", "In", "In", "In", "In", "P", "P", "P", "P", "P", "In", "In", "In", "In", "In", "Ni", "Ni", "P", "P", "P", "P", "P", "Ni", "Ni", "Ni", "Ni", "Ni", "Ni", "Ni", "Ni", "Ni", "Ni", "Ni", "Ni", "Ni", "Ni", "Ni", "Ni", "Ni", "Ni", "Ni", "Ni", "B", "B", "B", "B", "B", "B", "B", "B", "B", "B", "B", "B", "B", "B", "B", "B", "B", "B", "B", "B", "Ni", "Ni", "Ni", "Ni", "Ni", "Ni", "Ni", "Ni", "Ni", "Ni", "Ni", "Ni", "Ni", "Ni", "Ni", "Ni", "Ni", "Ni", "Ni", "Ni", "B", "B", "B", "B", "B", "B", "B", "B", "B", "B", "B", "B", "B", "B", "B", "B", "B", "B", "B", "B", "Ni", "Ni", "Ni", "Ni", "Ni", "Ni", "Ni", "Ni", "Ni", "Ni", "Ni", "Ni", "Ni", "Ni", "Ni", "Ni", "Ni", "Ni", "Ni", "Ni"], "cartesian_positions_angstrom": [[-5.895, 4.75, -15.849], [-2.973, 4.317, -15.819], [0.775, 9.744, -15.792], [-0.482, 0.969, -15.792], [-0.038, 3.89, -15.778], [0.377, 6.819, -15.78], [-2.144, 10.152, -15.79], [-2.562, 7.242, -15.781], [-5.456, 7.67, -15.773], [-5.058, 10.562, -15.756], [-1.506, 4.115, -14.8], [-1.104, 6.994, -14.805], [-7.352, 4.947, -14.809], [-1.955, 1.172, -14.773], [-0.702, 9.985, -14.798], [-4.44, 4.547, -14.808], [1.442, 3.679, -14.769], [1.835, 6.625, -14.757], [-3.569, 10.385, -14.783], [-4.01, 7.418, -14.74], [-6.083, 3.33, -14.379], [-5.688, 6.179, -14.346], [-2.778, 5.747, -14.346], [0.478, 8.314, -14.253], [0.231, 5.328, -14.247], [-3.177, 2.876, -14.271], [-0.287, 2.407, -14.251], [3.489, 7.876, -14.241], [-2.336, 8.658, -14.205], [-5.185, 9.131, -14.135], [-1.139, 6.796, -12.797], [-1.524, 4.137, -12.764], [-0.752, 10.154, -12.77], [-3.352, 10.566, -12.772], [-7.248, 4.948, -12.768], [1.514, 3.592, -12.733], [-4.529, 4.629, -12.765], [1.738, 6.798, -12.702], [-2.076, 1.158, -12.692], [-4.088, 7.117, -12.7], [3.631, 7.904, -11.948], [-3.328, 3.041, -11.952], [0.129, 8.341, -11.933], [0.241, 5.249, -11.938], [-0.153, 2.393, -11.901], [-4.514, 9.014, -11.852], [-2.272, 8.531, -11.437], [-2.607, 5.972, -10.761], [-5.802, 6.194, -10.733], [-1.968, 10.785, -10.451], [2.127, 6.113, -10.144], [-1.892, 2.055, -9.962], [-2.147, 8.338, -9.1], [-6.24, 4.348, -8.876], [-2.088, 4.309, -8.81], [-6.266, 8.114, -8.856], [2.083, 8.242, -8.696], [-0.157, 8.342, -7.46], [-4.176, 4.187, -7.336], [-4.132, 8.328, -7.478], [0.046, -0.025, -7.306], [0.036, 4.2, -7.356], [-4.191, 2.063, -5.925], [-4.167, 6.29, -5.898], [-4.158, 10.379, -5.909], [-0.007, 2.096, -5.895], [-0.005, 6.293, -5.908], [2.087, 6.262, -4.428], [-2.087, 2.087, -4.428], [-2.087, 6.262, -4.428], [-2.087, 10.436, -4.428], [-6.262, 6.262, -4.428], [2.087, 8.349, -2.952], [-2.087, 4.174, -2.952], [-2.087, 8.349, -2.952], [-6.262, 4.174, -2.952], [2.087, 4.174, -2.952], [-4.174, 8.349, -1.476], [0.0, 0.0, -1.476], [0.0, 4.174, -1.476], [0.0, 8.349, -1.476], [-4.174, 4.174, -1.476], [-4.174, 10.436, 0.0], [0.0, 2.087, 0.0], [0.0, 6.262, 0.0], [-4.174, 2.087, 0.0], [-4.174, 6.262, 0.0], [-2.087, 6.262, 1.476], [-2.087, 10.436, 1.476], [-6.262, 6.262, 1.476], [2.087, 6.262, 1.476], [-2.087, 2.087, 1.476], [-2.087, 8.349, 2.952], [-6.262, 4.174, 2.952], [2.087, 4.174, 2.952], [2.087, 8.349, 2.952], [-2.087, 4.174, 2.952], [0.0, 4.174, 4.428], [0.0, 8.349, 4.428], [-4.174, 4.174, 4.428], [-4.174, 8.349, 4.428], [0.0, 0.0, 4.428], [0.025, 6.254, 5.901], [-4.17, 2.094, 5.903], [-4.21, 6.277, 5.923], [-4.227, 10.42, 5.898], [0.034, 2.095, 5.901], [-6.276, 6.424, 7.468], [2.079, 6.198, 7.465], [-2.053, 2.062, 7.35], [-2.088, 6.257, 7.332], [-2.125, 10.384, 7.317], [-6.353, 4.182, 8.705], [1.902, 8.341, 8.824], [-1.947, 4.184, 8.813], [-1.971, 8.314, 8.866], [2.072, 4.237, 9.117], [-4.188, 3.87, 9.967], [4.051, 8.425, 10.144], [-3.894, 8.252, 10.454], [-0.043, 8.148, 10.654], [-0.306, 4.815, 10.749], [2.184, 4.329, 11.492], [-3.933, 2.197, 11.838], [-3.313, 5.458, 11.956], [-1.464, 1.911, 11.973], [2.749, 6.772, 11.983], [-6.478, 6.07, 11.956], [-2.067, 10.813, 11.97], [0.842, 6.134, 12.746], [-3.977, 9.699, 12.699], [-8.093, 4.533, 12.688], [-5.147, 4.254, 12.7], [-4.633, 6.966, 12.769], [0.356, 3.181, 12.782], [-1.64, 6.502, 12.807], [1.485, 8.672, 12.808], [-2.194, 3.761, 12.819], [-1.356, 9.03, 12.878], [-6.031, 8.56, 14.205], [2.889, 7.208, 14.219], [-2.555, 11.1, 14.218], [-6.459, 5.736, 14.256], [-1.091, 1.872, 14.28], [-3.476, 5.285, 14.314], [-3.901, 2.298, 14.314], [-0.571, 4.826, 14.393], [-3.034, 8.097, 14.373], [-0.118, 7.678, 14.429], [-4.266, 9.775, 14.752], [1.115, 6.037, 14.779], [-8.072, 4.392, 14.761], [-5.142, 4.005, 14.775], [0.646, 3.157, 14.803], [1.526, 8.918, 14.818], [-4.74, 6.931, 14.817], [-1.375, 9.358, 14.845], [-1.79, 6.481, 14.848], [-2.251, 3.58, 14.839], [2.593, 5.82, 15.776], [-6.613, 4.199, 15.776], [3.0, 8.743, 15.79], [-6.208, 7.129, 15.798], [-2.844, 9.61, 15.807], [-3.713, 3.766, 15.811], [-0.788, 3.339, 15.837], [0.087, 9.186, 15.838], [-3.278, 6.69, 15.854], [-0.332, 6.247, 15.883], [-2.435, 2.082, 16.41], [-2.031, 5.02, 16.431], [-4.949, 5.436, 16.383], [0.472, 1.679, 16.374], [-1.604, 7.926, 16.446], [-4.538, 8.367, 16.395], [0.927, 4.595, 16.409], [-1.194, 10.856, 16.392], [-4.091, 11.265, 16.364], [1.351, 7.486, 16.41], [0.074, 9.182, 17.904], [-3.694, 3.761, 17.895], [-6.611, 4.18, 17.874], [2.997, 8.757, 17.885], [-3.282, 6.685, 17.91], [-6.199, 7.102, 17.886], [-0.77, 3.341, 17.902], [-2.85, 9.608, 17.895], [2.586, 5.845, 17.89], [-0.341, 6.257, 17.922], [-2.44, 2.086, 18.473], [-2.019, 5.009, 18.489], [-4.944, 5.433, 18.464], [0.481, 1.677, 18.452], [-1.6, 7.931, 18.492], [-4.528, 8.353, 18.471], [0.907, 4.593, 18.479], [-1.181, 10.857, 18.462], [-4.102, 11.272, 18.456], [1.328, 7.507, 18.479], [-3.898, 2.3, 19.466], [-3.482, 5.221, 19.466], [-6.404, 5.644, 19.447], [-0.979, 1.879, 19.461], [-3.066, 8.146, 19.471], [-5.984, 8.559, 19.474], [-0.554, 4.798, 19.485], [-2.643, 11.067, 19.452], [2.786, 7.302, 19.463], [-0.134, 7.72, 19.479], [-2.225, 3.548, 20.05], [-1.804, 6.467, 20.053], [-4.734, 6.897, 20.042], [0.697, 3.138, 20.044], [-1.395, 9.394, 20.038], [-4.319, 9.807, 20.038], [1.121, 6.043, 20.057], [-5.153, 3.973, 20.026], [-8.074, 4.392, 20.018], [1.524, 8.974, 20.046], [-3.901, 2.296, 21.538], [-3.469, 5.213, 21.531], [-6.402, 5.65, 21.504], [-0.983, 1.888, 21.528], [-3.068, 8.146, 21.541], [-5.991, 8.551, 21.571], [-0.541, 4.791, 21.569], [-2.626, 11.07, 21.512], [2.765, 7.31, 21.523], [-0.148, 7.724, 21.555]]}}], "notes_on_the_results": {"notes": ["in cells 1 and 3 the two interfaces together are rich in the semiconductor's anions, as the search could choose among a face's endings and add atoms; a real contact with fewer to draw on could have another barrier", "at electron barriers under 0.09 eV the Fermi level is inside r²SCAN's own conduction band, whose electrons may hold the barrier up", "the search could add or remove atoms at the chemical potentials given, as if from a reservoir, and the interface energy includes what that gained; had the two crystals been their only source, with pure elements left over, the same cells would give 1.36 J/m², or less if those elements reacted in turn"]}, "run_times": ["structure search with the learned potential PET-MAD, 6 runs (174 to 229 atoms): 875 to 1,275 s each on 16 vCPUs (AMD EPYC, Intel Xeon).", "r²SCAN relaxation in our DFT code, 3 runs (174 to 229 atoms): 182 to 1,815 s each on 16 vCPUs (AMD EPYC, Intel Xeon).", "r²SCAN single point in our DFT code (180 atoms): 941 s on 16 vCPUs (AMD EPYC).", "r²SCAN single point in our DFT code (174 atoms): 119 s on 16 vCPUs (AMD EPYC).", "r²SCAN single point in our DFT code (229 atoms): 234 s on 60 vCPUs (AMD EPYC)."]}